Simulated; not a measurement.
{"formula": "Lu3Ga5O12", "space_group": "Ia-3d", "property": "point defect", "of": {"defect": "Zr on Lu's site"}, "method": {"name": "r²SCAN supercell at one k-point, searched from several starting structures in PBEsol, corrected for its size, and set against HSE06's band edges", "program": "VASP 6.6.1, with our DFT code for the band edges and the permittivity, and pydefect 0.10.1 for the correction"}, "notes": ["Charges from +1 to −1 were calculated, in a supercell of 80 atoms whose images lie 10.5 Å apart. There, at one mean-value k-point, away from Γ, VASP relaxed eleven defect structures with PBEsol, and then, with r²SCAN, the best at each charge that the defect held. A relaxation stops, often at its first step in the second functional, once it is predicted to gain under 4 meV more in the first or 8 meV in the second, and that gain is counted. One that runs out of steps may have up to 50 meV left. The size correction (after Kumagai and Oba) uses a static permittivity of 13.2.", "The remaining notes are on the crystal's structure and ground state.", "The gap in r²SCAN is typically 20 to 30% too narrow, by our tests."], "caution": "Some of these results are doubtful; see the notes after them.", "values": {"host_band_gap_eV": 5.2, "stable_charges": [1, 0], "further_charges_may_be_stable": true, "transition_levels": [{"charges": "+1/0", "above_valence_band_eV": 4.45, "below_conduction_band_eV": 0.75, "kind": "electron localised at the defect"}], "formation_energy_with_fermi_level_at_valence_band_top_eV": {"+1": -3.08, "0": 1.37}, "formation_energy_with_fermi_level_in_mid_gap_eV": -0.48, "growth_for_these_energies": {"favours_the_defect": "most", "chemical_potentials_from_elements_at_0_K_eV": {"Zr": -4.51, "Lu": -4.86}, "in_equilibrium_with": ["solid Ga₂O₃ from the Materials Project", "solid GaO from our own calculations", "solid ZrO₂ from the Materials Project"]}, "unpaired_electrons": {"+1": 0, "0": 1}, "capture_of_a_carrier": {"charge_before": 0, "captures": "hole", "zero_phonon_line_eV": 4.45, "relaxation_energy_eV": 0.82, "mean_phonon_energy_meV": 67, "huang_rhys_factor": 12.2, "classical_barrier_to_nonradiative_capture_eV": 4.02, "emission_peak_if_radiative_eV": 3.63, "emission_width_at_300_K_eV": 0.6}}, "structure": {"cell": {"a": 12.172}, "sites": [["Lu", "24c", 0.125, 0, 0.25], ["Ga", "16a", 0, 0, 0], ["Ga", "24d", 0.375, 0, 0.25], ["O", "96h", 0.0266, 0.0569, 0.6505]], "relaxed_in": "r²SCAN", "starting_structure": "a calculated one from the Materials Project"}, "ground_state": {"method": "r²SCAN", "program": "our DFT code", "energy_above_hull_meV_per_atom": 0, "magnetic_order": "none"}, "notes_on_the_results": {"notes": ["Aligned by the mean electrostatic potential, HSE06's valence-band top lies 0.84 eV below r²SCAN's, and its conduction-band bottom 0.33 eV above r²SCAN's, whose gap is 4.04 eV with the supercell's settings. Unless it is said below, a deep level stays put while those edges move, so its depth changes by that edge's shift.", "At the level (+1/0) the electron is localised on a single Zr (one with 8 O neighbours). Its energy is taken from the orbital that it fills, in the distorted cell with that orbital empty, since r²SCAN would spread it out, and moves with the conduction-band bottom from r²SCAN to HSE06. It isn't known whether the defect can turn negative, since no starting structure put a second electron into the first one's distortion.", "At a charge of +1, it has 8 O at 2.21 to 2.31 Å, where Lu had 8 O at 2.31 to 2.39 Å. At a charge of 0 the defect has the localised electron. 82% of its orbital is on one Zr. The Zr's 8 bonds to O, of 2.21 to 2.31 Å, lengthen by between 0.05 and 0.08 Å.", "At a charge of 0 the defect can capture a hole from the valence-band top, which frees 4.45 eV. The atoms then move, by 1.4 amu^½ Å in mass-weighted distance, and give 0.82 eV to phonons, so the emission peaks at 3.63 eV. Of that relaxation, 0.37 eV is the correction for the cell's size, mostly for the ions' polarisation beyond it. The motion and its forces are only those within the cell. By the forces that set off that motion, the phonons' mean energy is 67 meV, and so the Huang–Rhys factor is 12. That makes the band 0.55 eV wide at half its height in the cold, and 0.60 eV at 300 K. The two states' parabolas cross 4.0 eV up, which is the classical barrier to capture without light. Any error in HSE06's gap passes into these energies. Stiff modes rule the phonons' mean energy, so the Huang–Rhys factor is a lower bound. This isn't the light of a transition within Zr's own d or f shells, which wasn't calculated. The hole is taken from its band's edge, though by this method it first traps itself in this crystal, by 0.48 eV, which would lower the zero-phonon line by as much. In our tests in GaN, this method's emission peaks were 0.15 to 0.9 eV too low.", "Where Zr has a partly filled d or f shell, its levels are less sure, since r²SCAN misplaces such a shell. At a charge of −1 the extra electrons spread widely from each of the search's usual starting structures that settled in PBEsol, whose conduction band lies too low. So four distorted starting structures were relaxed again at a k-point where that band lies 1.17 eV higher. The lowest structure that kept those electrons localised was relaxed in r²SCAN at the usual k-point, and kept them there too.", "With the Fermi level at the valence-band top, the formation energy is 8.23 eV at a charge of −1. By these runs that charge is never stable, and in a larger cell the defect may not keep it.", "O₂ is taken as no richer than at 1000 K and 1 bar, and all else is at 0 K. With the Fermi level less than 3.08 eV above the valence-band top its energy is below zero, so it would form until it had pushed the Fermi level back.", "Only the nearest neighbours are listed, so longer bonds may be left out. HSE06 often makes so wide a gap too narrow, by a few tenths of an eV or, in the widest, by over 2 eV, so levels may lie further from one edge or both than is given, and one just inside the true gap may be missed. The edges' error also passes into the formation energies of charged states, and of those with a shallow or localised carrier."], "on_the_method": {"known_error": "Twenty donors' levels were 0.15 eV from measured ones on average, but the seven deeper than 0.1 eV were 0.4 off and the worst 1.4; formation energies were 0.5 eV off for Schottky and Frenkel pairs, nearly all in halides, and a like calculation of neutral oxygen vacancies was 0.8 eV off."}}, "run_times": {"this_property": ["Our DFT code, r²SCAN single point (80 atoms, 3×3×3 k-mesh): 17 s on 16 vCPUs (AMD EPYC).", "Our DFT code, HSE06 single point (80 atoms, 2×2×2 k-mesh): 3.9 min on 32 vCPUs (AMD EPYC).", "Our DFT code, r²SCAN single point with band energies (80 atoms, 3×3×3 k-mesh, bands at 4 k-points): 20 s on 16 vCPUs (AMD EPYC).", "Our DFT code, r²SCAN DFPT Γ-point phonons, permittivity and Born charges with their ground state (80 atoms, 3×3×3 k-mesh, further k-points of its own for the field's response): 8.7 min on 16 vCPUs (AMD EPYC).", "pydefect, finite-size charge corrections, 17 runs: 2 to 3 s each on 4 vCPUs, summing to 35 s.", "Its runs, timed or not, include those on the perfect crystal, and any on an element, but not those behind its hull of competing phases."]}}